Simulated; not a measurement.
{"formula": "Cs3LaSb2Te6", "space_group": "C2/m", "property": "Mössbauer parameters", "of": {"nucleus": "121Sb"}, "method": {"name": "r²SCAN+rVV10", "program": "dft", "known_error": "In our tests its isomer shifts missed 16 measured ones by 0.5 mm/s on average, and its quadrupole couplings missed 83 measured ones of various elements, three of them Sb's, by 10% in the median."}, "notes": ["The parameters are for atoms at rest. Velocities are for the γ ray of 37.13 keV. The coupling is eQVzz, for the ground level's tabulated quadrupole moment Q of −543 mb (Stone, IAEA, INDC(NDS)-0833, 2021).", "The isomer shift is against InSb, from the density at the nucleus by a straight line that is fitted to the measured shifts of 16 sites. In our tests that line put InSb itself at +0.47 mm/s, and not at zero. How well it ranks similar crystals hasn't been tested.", "Spin–orbit coupling is left out, which can move the gradients at and beside Sb and Te. In our tests it moved some heavy elements' by next to nothing, and Bi's in Bi₂Se₃ by over half.", "The remaining notes are on the crystal's structure and ground state.", "The gap in r²SCAN+rVV10 is typically 20 to 30% too narrow, by our tests.", "With spin–orbit coupling a gap in r²SCAN+rVV10 is usually too narrow, so it needn't be nearer the real one than the gap without."], "structure": {"cell": {"a": 7.946, "b": 13.761, "c": 9.244, "beta": 106.68}, "sites": [["Cs", "2a", 0, 0, 0], ["Cs", "4g", 0, 0.338, 0], ["La", "2d", 0, 0.5, 0.5], ["Sb", "4h", 0, 0.1671, 0.5], ["Te", "4i", 0.2173, 0, 0.6907], ["Te", "8j", 0.2378, 0.3269, 0.6931]], "relaxed_in": "r²SCAN+rVV10", "starting_structure": "a calculated one from the Alexandria database"}, "values": {"sites": {"Sb": {"isomer_shift_mm_per_s": -7.23, "quadrupole_coupling_mm_per_s": 0.82, "Vzz_1e21_V_per_m2": -1.87, "asymmetry": 0.01, "Vzz_axis": "at 56° to its shortest bond (to Te)"}}}, "ground_state": {"method": "r²SCAN+rVV10", "program": "dft", "energy_above_hull_meV_per_atom": 25, "magnetic_order": "none"}, "notes_on_the_results": {"notes": ["By Löwdin's projections, Sb's valence shell holds 1.95 s and 2.58 p electrons, of which the p orbital along the axis of Vzz holds 0.87 electrons, and the two across it 0.85 each on average. These counts move charge from anions to cations, so they compare only between sites with like neighbours, and to about 0.03 electron. In our tests an imbalance of under 0.2 electron followed the gradient poorly. In a few test crystals an s electron was worth about −19 mm/s of shift, and a p electron +1."]}, "run_times": {"this_property": ["r²SCAN+rVV10 single point with electric field gradients (12 atoms, 100 k-points): 46 s on 16 vCPUs (Intel Xeon).", "r²SCAN+rVV10 single point (12 atoms, 100 k-points): 22 s on 16 vCPUs (Intel Xeon).", "Together these used 18 vCPU-minutes."]}}